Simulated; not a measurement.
{"formula": "C12H16N2O4Se", "space_group": "C2", "property": "spin–orbit splittings at the band edges", "method": {"name": "r²SCAN with spin–orbit coupling", "program": "dft", "known_error": "In our tests on 11 semiconductors with no atom heavier than tellurium, r²SCAN's split-off energies were typically 5% under the measured ones (in Carrier and Wei, arXiv:cond-mat/0403409), while its gaps are usually too narrow, and its spin splittings have had only one test against measurement (Sakano et al., arXiv:1205.3005)."}, "notes": ["The bands, and so the gap, were made self-consistent with spin–orbit coupling, with no atom moved.", "Coordinates of k are in the reciprocal axes of the conventional cell.", "The remaining notes are on the crystal's structure and ground state.", "In a crystal of molecules, the gap in r²SCAN+rVV10 was typically 35 to 45% narrower than by G₀W₀ in our tests."], "structure": {"cell": {"a": 29.053, "b": 6.192, "c": 7.432, "beta": 94.33}, "sites": [["C", "4c", 0.0295, 0, 0.302], ["C", "4c", 0.0508, 0.1832, 0.2392], ["C", "4c", 0.0551, 0.5916, 0.8368], ["C", "4c", 0.056, 0.8328, 0.3803], ["C", "4c", 0.0751, 0.4091, 0.7658], ["C", "4c", 0.0828, 0.7624, 0.9014], ["C", "4c", 0.0987, 0.2007, 0.2548], ["C", "4c", 0.1038, 0.8482, 0.3964], ["C", "4c", 0.1228, 0.3957, 0.7615], ["C", "4c", 0.1247, 0.0327, 0.3336], ["C", "4c", 0.1305, 0.752, 0.8954], ["C", "4c", 0.1498, 0.5678, 0.8265], ["H", "4c", 0.0078, 0.9861, 0.7096], ["H", "4c", 0.018, 0.6026, 0.8407], ["H", "4c", 0.0304, 0.3129, 0.1759], ["H", "4c", 0.0396, 0.6893, 0.4296], ["H", "4c", 0.0538, 0.2767, 0.7128], ["H", "4c", 0.0674, 0.9044, 0.9576], ["H", "4c", 0.1158, 0.3425, 0.2053], ["H", "4c", 0.1251, 0.7189, 0.4562], ["H", "4c", 0.1393, 0.2537, 0.7099], ["H", "4c", 0.1525, 0.8844, 0.9425], ["H", "4c", 0.1875, 0.0476, 0.4876], ["H", "4c", 0.1869, 0.1811, 0.2861], ["H", "4c", 0.1902, 0.9155, 0.2879], ["H", "4c", 0.209, 0.5254, 0.6911], ["H", "4c", 0.2125, 0.4284, 0.9055], ["H", "4c", 0.2163, 0.6889, 0.8691], ["O", "4c", 0.2062, 0.0356, 0.7003], ["O", "4c", 0.213, 0.5268, 0.4665], ["O", "4c", 0.2194, 0.3327, 0.148], ["O", "4c", 0.2202, 0.7646, 0.1669], ["N", "4c", 0.1743, 0.0468, 0.3509], ["N", "4c", 0.1996, 0.5515, 0.8217], ["Se", "4c", 0.2369, 0.5419, 0.2743]], "relaxed_in": "r²SCAN+rVV10", "starting_structure": "a measured one from the Crystallography Open Database"}, "values": {"r²SCAN_gap_without_the_coupling_eV": 4.29, "r²SCAN_gap_with_the_coupling_eV": 4.29, "valence_top_at": "zone-boundary point k = (1, 0, 0)", "conduction_bottom_at": "zone-boundary point k = (1, 0, 0)", "valence_spin_splitting_meV": 0, "valence_spin_splitting_coefficient_α_eV_Å": "under 0.05", "conduction_spin_splitting_meV": 0, "conduction_spin_splitting_coefficient_α_eV_Å": "under 0.05"}, "ground_state": {"method": "r²SCAN+rVV10", "program": "dft", "energy_above_hull_meV_per_atom": 235, "magnetic_order": "none"}, "notes_on_the_results": {"notes": ["Without the coupling, neither edge is a threefold level that lies clear of the other bands, so no split-off energy is given.", "Spins at the valence edge: the band's two branches lie within 1 meV of each other. Near the zone-boundary point k = (1, 0, 0) they have no splitting that is linear in k, or one with a coefficient under 0.05 eV Å. The fit gives about 0.006, which is too small to be resolved here.", "Spins at the conduction edge: the band's two branches lie within 1 meV of each other. Near the zone-boundary point k = (1, 0, 0) they have no splitting that is linear in k, or one with a coefficient under 0.05 eV Å."]}, "run_times": {"this_property": ["r²SCAN single point, 2 runs (70 atoms): 15 s (15 k-points) and 19 s (64 k-points) on 16 vCPUs.", "r²SCAN single point with band energies, 2 runs (70 atoms, 15 k-points): 34 s (bands at 44 k-points) and 38 s (bands at 5 k-points) on 16 vCPUs.", "r²SCAN+SOC single point with band energies (70 atoms, 15 k-points, with a search for the band edges over many further k-points): 4.7 min on 16 vCPUs (Intel Xeon).", "Together these used 1.7 vCPU-hours."]}}